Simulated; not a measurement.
{"formula": "Yb3Ge5", "space_group": "P-62m", "property": "Bader charges", "method": {"name": "r²SCAN, with Bader's analysis of the density", "program": "our DFT code", "known_error": "In our tests on over 100 crystals, our DFT code's and VASP's mean charges of an element differed by 0.01 e in the median, and by about 0.3 e at most, in perchlorates, where our DFT code's match a calculation with all the electrons."}, "notes": ["Sites are numbered by element in the order of the structure's list, and are given only where an element's atoms differ by 0.05 e or more.", "A Bader charge is not an oxidation state: in a salt it's usually smaller, and in an alloy it also counts how the atoms share the space.", "Our own script averages the atoms' charges, and gives any maximum of the density on a bond between two like atoms of a non-metal or metalloid to those atoms.", "Electrons between the atoms, as in an electride, count as an atom's unless the density has a maximum there.", "The values leave out spin–orbit coupling.", "The remaining notes are on the crystal's structure and ground state.", "r²SCAN binds trivalent Yb too weakly, by about 0.6 eV for each Yb atom beyond its usual error, and divalent YbCl₂ by 0.4, in our tests against measurement. It also puts Yb's filled 4f levels too high, which narrows the gap of a compound of divalent Yb or closes it."], "caution": "The crystal's structure or ground state is in some doubt; see the notes after the results.", "structure": {"cell": {"a": 6.868, "c": 4.188}, "sites": [["Yb", "3f", 0.3563, 0, 0], ["Ge", "2d", "1/3", "2/3", 0.5], ["Ge", "3g", 0.7354, 0, 0.5]], "relaxed_in": "r²SCAN", "starting_structure": "a calculated one from the Materials Project"}, "values": {"mean_charges_e": {"Yb": 1.4, "Ge": -0.84}, "charges_of_unlike_sites_e": {"Ge1": -0.97, "Ge2": -0.75}, "mean_basin_volumes_Å3": {"Yb": 16.5, "Ge": 24.3}}, "ground_state": {"method": "r²SCAN", "program": "our DFT code", "energy_above_hull_meV_per_atom": 0, "magnetic_order": "none"}, "notes_on_the_results": {"notes": ["The remaining notes are on the crystal's structure and ground state.", "Only estimates put some other structures of this formula higher, so one may still be lower. They rest partly on a stored DFT result in our DFT code's r²SCAN, and partly on a structure that a learned potential relaxed, and DFT didn't.", "Spin–orbit coupling takes the ground state's density of states at the Fermi level from 0.68 to 2.06 per eV per atom. So large a change may come from a sharp peak, and is then unreliable."]}, "run_times": {"this_property": ["Our DFT code, r²SCAN single point with Bader charges (8 atoms, 588 k-points): 44 s on 4 vCPUs (AMD EPYC)."]}}